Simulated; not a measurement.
{"material": "ZnO with Li on 25% of the cation sites and B on 25% of the cation sites, stress-free", "series": ["ZnO with n Li on cation sites and n B on cation sites, in a cell of 48 formula units, stress-free: the number n changes", "ZnO with 12 Li on cation sites and 12 X on cation sites, in a cell of 48 formula units, stress-free: the element X changes"], "method": "Plane-wave PAW DFT in our DFT code, with static nuclei, in a neutral periodic cell of 48 formula units, Zn24Li12B12O48. Structures were searched with the learned potential PET-MAD, which also proposed the steps, and relaxed on r²SCAN+rVV10's forces at the k-point (¼, ¼, ¼). Values in r²SCAN, PBEsol and LDA are each relaxed again in that functional, on its own lattice, and HSE06's are single points on the r²SCAN+rVV10 structures. Energies, gaps and charges are taken on four k-points that include Γ, after a search for lower electronic states, which also tries spin in the main method, and in the others if the gap is narrow. A gap is between the last filled and the first empty level there, a defect's included. The smooth cutoff is centred at 570 eV, or 510 eV in HSE06. The cell's size and c/a are free, and it keeps its hexagonal or cubic shape. The cations are in one fixed quasi-random arrangement. Coordinations are Hoppe's effective ones, with their weighted bond lengths. The layered structure is the wurtzite's own cell, relaxed with each column's mean buckling held at zero, so it needn't be a minimum. Rock salt and zinc blende have a quasi-random arrangement of their own. Two cells' levels are lined up by the mean electrostatic potential at their O atoms. There is no vibrational, surface or interface energy.", "known_errors": ["The checks against measurements give mean differences, for r²SCAN+rVV10 unless another method is named. Our marks were set beforehand. A value's is in brackets, and changes between compositions or stresses have to be within 50% of their size, with 80% going the right way.", "The lattice constant a, against AlScN and GaScN films: 0.8% off on 13 values (mark 1%); the changes are 31% off; 9 of 9 go the right way. This met our marks.", "The ratio c/a, against AlScN, AlBN, GaScN and ZnMgO films: 0.9% off on 20 values (mark 1.5%); the changes are 33% off; 12 of 12 go the right way. This met our marks.", "The HSE06 gap, against AlScN, AlBN, AlYN and ZnMgO films: 12% off on 13 values (mark 10%); the changes are 39% off; 7 of 8 go the right way. This missed our marks.", "The dopant's share past which rock salt is lower than wurtzite, against where it first appears in films: 33% off on 4 values (mark 25%). This missed our marks. It's 49% against 35 to 40% in AlScN, 37% against 58% in ZnMgO, and 19% against 30% in AlCrN.", "Other dopants weren't checked, nor the effects of vacancies or strain.", "VASP's r²SCAN+rVV10 differs by 1% on 7 energies (of 339 meV per formula unit on average).", "In undoped crystals, on 33 energies (of 350 meV per formula unit on average), the differences from the RPA are 3% for r²SCAN+rVV10, 5% for r²SCAN, 9% for PBEsol, 6% for LDA and 4% for HSE06.", "A doped cell's stress-free phases are searched twice, the second time harder. So a lower form may remain.", "Another quasi-random arrangement of the dopants changed 36 energies between phases by 5% on average, and 27 meV per formula unit at most."], "energy_over_the_wurtzite_phase_meV_per_formula_unit": {"zinc blende": {"r²SCAN+rVV10": 9.6, "r²SCAN": 11.3, "PBEsol": 7.1, "LDA": 2.8, "HSE06": 13.6, "methods_agree_on_the_sign": "yes"}}, "lowest_of_these": {"r²SCAN+rVV10": "wurtzite", "r²SCAN": "wurtzite", "PBEsol": "wurtzite", "LDA": "wurtzite", "HSE06": "wurtzite"}, "changes": {"from": "ZnO, stress-free", "the zinc blende phase's energy over the wurtzite phase's, in meV per formula unit": {"r²SCAN+rVV10": -7.8, "r²SCAN": -6.7, "PBEsol": -6.9, "LDA": -10.4, "HSE06": -9.3, "methods_agree_on_the_sign": "yes"}, "the wurtzite phase's gap, in eV": {"r²SCAN+rVV10": 1.15, "r²SCAN": 1.12, "PBEsol": 1.16, "LDA": 1.2, "HSE06": 1.08, "methods_agree_on_the_sign": "yes"}, "the wurtzite phase's last filled and first empty levels, in eV": {"HSE06": [0.32, 1.4]}}, "phases": {"wurtzite": {"search": "PET-MAD relaxed 59 starts, of which 59 kept this phase, and r²SCAN+rVV10 refined 3.", "r²SCAN+rVV10": {"a_A": 3.065, "c_A": 4.92, "c_over_a": 1.605, "mean_u": 0.3882, "least_and_most_buckling_of_a_column_A": [0.12, 1.19], "volume_per_cation_site_A3": 20.01, "by_element": {"Zn": {"coordination": 3.8, "bond_A": 1.957, "bader_charge_e": 1.3}, "Li": {"coordination": 3.7, "bond_A": 1.947, "bader_charge_e": 0.9}, "B": {"coordination": 3.1, "bond_A": 1.413, "bader_charge_e": 2.42}, "O": {"coordination": 1.9, "bond_A": 1.555, "bader_charge_e": -1.48}}}, "r²SCAN": {"a_A": 3.076, "c_A": 4.955}, "PBEsol": {"a_A": 3.07, "c_A": 4.96}, "LDA": {"a_A": 3.027, "c_A": 4.877}, "gap_eV": {"r²SCAN+rVV10": 2.36, "r²SCAN": 2.38, "PBEsol": 1.88, "LDA": 2.01, "HSE06": 3.65}}, "layered hexagonal (held flat)": {"not_found": "In r²SCAN+rVV10 it distorted past our own limit of 0.40 Å rms. It ended 0.44 Å rms from that lattice's sites. That end lies at +191.3 meV per formula unit from the wurtzite phase."}, "rock salt": {"search": "PET-MAD relaxed 27 starts, of which 0 kept this phase, and r²SCAN+rVV10 refined 2.", "not_found": "In r²SCAN+rVV10 it distorted past our own limit of 0.40 Å rms. It ended 0.76 Å rms from that lattice's sites. That end lies at +140.9 meV per formula unit from the wurtzite phase."}, "zinc blende": {"search": "PET-MAD relaxed 51 starts, of which 51 kept this phase, and r²SCAN+rVV10 refined 2.", "r²SCAN+rVV10": {"a_A": 4.297, "volume_per_cation_site_A3": 19.84, "by_element": {"Zn": {"coordination": 3.8, "bond_A": 1.955, "bader_charge_e": 1.29}, "B": {"coordination": 3.3, "bond_A": 1.422, "bader_charge_e": 2.42}, "Li": {"coordination": 3.5, "bond_A": 1.912, "bader_charge_e": 0.89}, "O": {"coordination": 2.1, "bond_A": 1.567, "bader_charge_e": -1.47}}}, "r²SCAN": {"a_A": 4.315}, "PBEsol": {"a_A": 4.311}, "LDA": {"a_A": 4.249}, "gap_eV": {"r²SCAN+rVV10": 1.99, "r²SCAN": 2.0, "PBEsol": 1.5, "LDA": 1.66, "HSE06": 3.22}, "last_filled_and_first_empty_levels'_shifts_from_the_wurtzite_phase_eV": {"HSE06": [0.33, -0.1]}}}, "r²SCAN+rVV10_structure_of_the_wurtzite_phase": {"cell_A": [[9.194, 0.0, 0.0], [0.0, 10.616, 0.0], [0.0, 0.0, 9.84]], "fractional_positions": {"Zn": "0.0054 0.9815 0.9993; 0.1783 0.2651 0.0055; 0.0041 0.9997 0.5076; 0.1827 0.2354 0.5085; 0.0068 0.1550 0.7562; 0.1700 0.4260 0.7514; 0.9862 0.6761 0.2129; 0.0260 0.5139 0.4919; 0.0083 0.6876 0.7710; 0.3206 0.1487 0.2361; 0.4983 0.4109 0.2461; 0.4856 0.2288 0.5150; 0.4787 0.9079 0.2420; 0.4937 0.9105 0.7424; 0.8362 0.2540 0.0316; 0.6589 0.9910 0.5124; 0.8338 0.2457 0.4848; 0.6683 0.1626 0.7633; 0.8365 0.4143 0.7457; 0.6647 0.5066 0.0218; 0.8225 0.9272 0.2471; 0.6574 0.5020 0.4956; 0.8285 0.7527 0.5098; 0.6587 0.6742 0.7465", "Li": "0.0186 0.1730 0.2469; 0.1817 0.4349 0.2608; 0.1591 0.9121 0.2463; 0.1703 0.9068 0.7476; 0.3405 0.0006 0.9734; 0.3258 0.9774 0.5161; 0.3440 0.1670 0.7594; 0.5034 0.4183 0.7537; 0.3138 0.5274 0.0296; 0.3311 0.6678 0.6383; 0.6538 0.0059 0.0001; 0.7939 0.7570 0.9951", "B": "0.9833 0.5078 0.9621; 0.2148 0.7777 0.0241; 0.1174 0.7756 0.5079; 0.5044 0.2611 0.9728; 0.4812 0.7522 0.9604; 0.4050 0.6471 0.2834; 0.3403 0.4526 0.5225; 0.5109 0.7551 0.4805; 0.6192 0.1457 0.2743; 0.8824 0.4114 0.2795; 0.6620 0.6685 0.2558; 0.8332 0.9196 0.7649", "O": "0.9930 0.0013 0.1890; 0.1865 0.2760 0.1961; 0.0088 0.1652 0.4394; 0.2103 0.4256 0.4579; 0.9664 0.9779 0.7096; 0.1725 0.2529 0.7057; 0.0032 0.1684 0.9537; 0.1217 0.4540 0.9510; 0.9839 0.4955 0.2345; 0.1623 0.7490 0.1489; 0.0205 0.6929 0.4376; 0.1587 0.8842 0.4471; 0.9986 0.5172 0.6865; 0.1530 0.7493 0.6411; 0.9603 0.6353 0.9577; 0.1630 0.8657 0.9361; 0.3222 0.9847 0.1625; 0.5310 0.2353 0.2205; 0.3363 0.1362 0.4341; 0.4702 0.4187 0.4552; 0.3291 0.0006 0.7075; 0.5094 0.2539 0.6981; 0.3772 0.1952 0.9565; 0.5013 0.3929 0.9846; 0.3488 0.5437 0.2229; 0.5152 0.7201 0.2152; 0.3893 0.6788 0.4197; 0.5077 0.8837 0.4376; 0.3425 0.4939 0.6545; 0.5114 0.7474 0.6270; 0.3411 0.7041 0.9785; 0.5050 0.8779 0.9451; 0.6485 0.0346 0.2056; 0.8429 0.3013 0.2207; 0.6594 0.1556 0.4138; 0.8427 0.4257 0.4229; 0.6945 0.9835 0.7094; 0.8362 0.2451 0.6836; 0.6413 0.1973 0.9605; 0.8548 0.4329 0.9543; 0.6668 0.5359 0.2211; 0.7803 0.7423 0.2012; 0.6543 0.6804 0.4209; 0.8307 0.9182 0.4414; 0.6700 0.5054 0.6893; 0.8297 0.7810 0.7105; 0.5982 0.6688 0.9384; 0.8257 0.9192 0.9104"}}, "run_times": ["one phase's search with PET-MAD, and its r²SCAN+rVV10 relaxations in our DFT code, 6 runs (96 atoms): 158 to 856 s each on 8 vCPUs (AMD EPYC, AMD EPYC 9755, Intel Xeon).", "one route's r²SCAN+rVV10 relaxations and elastic bands in our DFT code, with starts and steps from PET-MAD (96 atoms): 468 s on 8 vCPUs (AMD EPYC 9755).", "r²SCAN+rVV10 single points in our DFT code, with a search for lower electronic states and Bader charges (96 atoms): 322 s on 8 vCPUs (AMD EPYC 9755).", "the phases, bands and saddle relaxed again in r²SCAN, in our DFT code, with steps from PET-MAD (96 atoms): 66 s on 8 vCPUs (AMD EPYC 9755).", "r²SCAN single points in our DFT code, with a search for lower electronic states (96 atoms): 41 s on 8 vCPUs (AMD EPYC 9755).", "the phases, bands and saddle relaxed again in PBEsol, in our DFT code, with steps from PET-MAD (96 atoms): 82 s on 8 vCPUs (AMD EPYC 9755).", "PBEsol single points in our DFT code, with a search for lower electronic states (96 atoms): 28 s on 8 vCPUs (AMD EPYC 9755).", "the phases, bands and saddle relaxed again in LDA, in our DFT code, with steps from PET-MAD (96 atoms): 79 s on 8 vCPUs (Intel Xeon 6975P-C).", "LDA single points in our DFT code, with a search for lower electronic states (96 atoms): 22 s on 8 vCPUs (AMD EPYC 9755).", "HSE06 single points in our DFT code, with a search for lower electronic states (96 atoms): 15 s on one H100."]}